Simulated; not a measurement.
{"formula": "As3Se2", "space_group": "R-3m", "property": "phonon-limited electrical resistivity", "method": {"name": "Harmonic phonons and their coupling to the electrons by linear response in r²SCAN, without spin–orbit coupling, and then the Boltzmann equation, whose result our own script scales to the converged plasma energy", "program": "dft", "known_error": "In our tests it gave 0.35 to 1.6 times the measured resistivities of 37 compounds, and typically 0.85 times."}, "notes": ["The mesh of phonons stands for a supercell 13 Å wide. The electrons' smearing of 0.4 eV, with which the phonons were calculated, can hide a weak charge-density wave. For the sums over the Fermi surface, the phonons and their coupling were interpolated onto a much denser mesh.", "The resistivity that is given without an axis is the inverse of the conductivity's mean over directions, the mean free path is a mean too, and the plasma energy a root mean square.", "The wire is a square one along the best of three directions at right angles, whose walls scatter every electron diffusely. Wires in other directions may differ: in our two tests on cubic metals, they gave up to 7% more in NiAl, and about twice as much in ReO₃.", "In our tests on 20 superconductors, λ in r²SCAN was typically 1.5 times the value inferred from experiment."], "caution": "Some of these results are doubtful; see the notes after them.", "values": {"resistivity_300K_microohm_cm": 68, "resistivity_by_axis_300K_microohm_cm": {"a": 57, "c": 110}, "resistivity_rise_300K_percent_per_K": 0.35, "resistivity_77K_microohm_cm": 14, "resistivity_of_8nm_wire_along_best_of_three_axes_300K_microohm_cm": 81, "current_weighted_mean_free_path_300K_nm": 4.3, "drude_lifetime_300K_fs": 7.5, "electronic_thermal_conductivity_by_wiedemann_franz_300K_W_per_m_K": 11, "plasma_energy_eV": 3.1, "plasma_energy_by_axis_eV": {"a": 3.4, "c": 2.5}, "root_mean_square_fermi_speed_1e6_m_per_s": 0.48, "states_of_both_spins_at_fermi_level_per_eV_per_atom": 0.38, "electron_phonon_coupling_lambda": 0.51, "transport_electron_phonon_coupling": 0.56, "phonon_energy_below_which_half_of_the_transport_coupling_lies_meV": 11, "phonon_energy_below_which_half_of_the_resistivity_at_77K_lies_meV": 9.6}, "structure": {"cell": {"a": 3.667, "c": 28.909}, "sites": [["As", "3a", 0, 0, 0], ["As", "6c", 0, 0, 0.1896], ["Se", "6c", 0, 0, 0.3881]], "relaxed_in": "r²SCAN+rVV10", "starting_structure": "a calculated one from the Alexandria database"}, "ground_state": {"method": "r²SCAN+rVV10", "program": "dft", "energy_above_hull_meV_per_atom": 70, "magnetic_order": "none"}, "notes_on_the_results": {"notes": ["The values aren't for the structure given, but for the one to which it relaxes again in r²SCAN without dispersion forces, where its volume is 5.8% larger, its cell's proportions change by 7% and its atoms move by up to 0.11 Å.", "The density of states is averaged over much less than 0.1 eV, and a mean over that range differs from it.", "In μΩ cm, the resistivity is 1207 times the transport coupling, λ_tr, over the square of the plasma energy in eV, times 0.98 for how fully 300 K excites the phonons, and times 0.99 for the rest: the current favours the states that scatter least, and the bands change within kT of the Fermi level. The rise with temperature and the value at 77 K are by Ziman's formula, which at 77 K lay 10 to 80% above the full Boltzmann equation in our tests.", "The mean free path isn't scaled to the converged plasma energy, and its convergence with the mesh for the Fermi surface wasn't checked. With an eighth of the points on the mesh for the Fermi surface, the resistivity comes out 2% lower, and the wire's differs by 1%. The full mesh's density of states is within 3% of the converged one. The phonons' own mesh wasn't refined. At q = (0, 0, 1.5) and q = (0.5, 0, 0.5) in the reciprocal axes of the cell that is given, where a distortion would double the primitive cell, the phonons are merely interpolated, so an instability there could be missed.", "In r²SCAN the crystal relaxed again to a c axis 7% longer than the ground state's. So a difference from a value for the structure given may be partly the structure's."]}, "run_times": {"this_property": ["r²SCAN single point (5 atoms, 100 k-points): 6 s on 4 vCPUs (Intel Xeon).", "r²SCAN relaxation, 2 runs (5 atoms, 432 k-points): 13 s (2 steps) and 26 s (8 steps) on 4 vCPUs (Intel Xeon).", "r²SCAN relaxation (5 atoms, 784 k-points, 6 steps): 8 s on 16 vCPUs (AMD EPYC).", "r²SCAN DFPT electron–phonon coupling with its ground state, Boltzmann resistivity and Eliashberg equations (5 atoms, 432 k-points, 16-point q-mesh, 3,456-point fine k- and q-mesh): 4.3 min on 60 vCPUs (Intel Xeon).", "Together these used 4.4 vCPU-hours."]}}